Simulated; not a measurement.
{"title": "On amorphous SiO₂ with 4.1 F per nm², In(CH₃)₃ hands one CH₃ to one Si atom, and leaves with one of the surface's halogen atoms", "sort": "barrier of a ligand exchange", "process": "A model of a step in thermal atomic layer etching. Materials and reagents are varied systematically, so this pair needn't be a known or workable etch.", "equation": "F* + In(CH₃)₃ → CH₃* + InF(CH₃)₂", "notation": "A star marks what is bound to the surface. Each gas is the one written molecule, though some would condense or form dimers, as those of Al and Ga do strongly.", "surface": "amorphous SiO₂ with 4.1 F per nm². The reacting atom is one of the top Si atoms, chosen for its bonds to F. It starts with 3 O and 1 F as neighbours, of which 1 F is terminal. Only paths that hand the ligand to that atom were searched.", "series": [{"series": "On fluorides and fluorinated surfaces, In(CH₃)₃ hands one CH₃ to a metal atom, and leaves with one of the surface's halogen atoms", "what_changes": "the surface", "here": "amorphous SiO₂ with 4.1 F per nm²"}, {"series": "On amorphous SiO₂ with 4.1 F per nm², a reagent hands one CH₃ to one Si atom, and leaves with one of the surface's halogen atoms", "what_changes": "the reagent", "here": "In(CH₃)₃"}, {"series": "On amorphous SiO₂ with 4.1 F per nm², M(CH₃)₃ hands one CH₃ to one Si atom, and leaves with one of the surface's halogen atoms", "what_changes": "the central atom M", "here": "In"}], "method": {"slab": "The slab was cut from a glass that the learned potential PET-MAD-S 1.6 quenched from the melt, and that r²SCAN+rVV10 relaxed to zero stress. Its lower part is held, and the cut bonds there are capped with H or OH. That potential chose which silanols to condense, and annealed the top, and r²SCAN+rVV10 then chose among several forms. F took the place of every silanol's OH, and one Si bears two. A search with that potential then led to a lower form of its top, which DFT confirmed and relaxed. For this record DFT relaxed all but the 43 held atoms of the slab's 95 (Si₂₉H₆O₅₄F₆), in a periodic cell of 12.05 by 12.04 Å at 91° (1.45 nm²) that is 27.5 Å high.", "dft": "Plane-wave PAW DFT, with a cutoff of 570 eV (around which the plane waves fade out), the Γ point alone, Gaussian smearing of 0.02 eV and a dipole correction. Each gas is one molecule in a box, at the same cutoff. Structures were converged on r²SCAN+rVV10's own forces, to 0.03 eV/Å unless a doubt says otherwise, by our optimiser, in which a learned potential only chooses the next point. Each energy is then a single point with a search for lower electronic states, magnetic ones included. The values in HSE06-D3(BJ), rev-vdW-DF2, RPBE and ωB97M-V are such single points on r²SCAN+rVV10's structures, and not those methods' own minima or saddles. RPBE has no dispersion term, so can put a state that dispersion binds, as it does a large adsorbed molecule, far too high.", "search": "Paths were searched with the potential PET-MAD (PET-MAD-S 1.6, learned from r²SCAN without spin), with D3(BJ) added. From 3 choices of reacting atoms it relaxed 224 poses with the bonds half made, tried to climb from 34 of them to saddles, and drove the bonds from 20 other starts, and found 18 paths, repeats included. 5 of the lowest paths were then tried in DFT. The record gives one that runs downhill from the gas if there is one, and otherwise the lowest, preferring those without side reactions. Each saddle has a negative curvature in DFT, and was followed down on both sides. A lower path, or another reaction altogether, may exist. Any barrier between the gas and the path's start wasn't searched for in DFT. Where a path's products lie above its saddle, it was ranked mostly by their energy in the potential. The potential also searched for deeper bound states, from about 30 starts in which the ligand had already passed. By the potential, none was deep enough for its rise to the products to exceed the path's largest.", "clusters": "A value “on a cluster” is the slab's in ωB97M-V, plus the named method's less ωB97M-V's on C3H14FInO3Si2, which is cut from each structure around the reacting atoms, with H on its 5 cut bonds. A gas is its own cluster. Those runs are the DFT code's, all-electron and scalar-relativistic, with the functionals in x2c-TZVPPall with added diffuse functions, and with no counterpoise correction. CCSD(T) is on restricted Hartree–Fock orbitals, with a frozen core and frozen natural orbitals, in x2c-TZVPPall, and MP2 adds the step to x2c-QZVPPall with diffuse functions, without extrapolating. Whatever the cluster leaves out, such as most of a molecule's binding by dispersion, stays the hybrid's. As a test of the cut, the change from r²SCAN+rVV10 to ωB97M-V in the barrier differs by 0.02 eV between cluster and slab, or 1% of that value.", "zero_point_terms": "They are harmonic, from the vibrations of 18 atoms at and around the reacting bonds, with all the others held.", "warnings": "The optimiser's points go through the program's interface for dynamics, which can warn of a trajectory's energy whenever the search jumps to an unrelated structure. A real change of electronic state at a given structure shows against its single point, and is then listed as a doubt."}, "known_errors": ["This sort missed our check against the temperatures at which chlorosilanes begin to exchange Cl for F on fluoride powders, which tests only an order. Over 14 cases, the path's highest point over the free reagent in r²SCAN+rVV10 put 16 of 22 like pairs (73%) in the measured order, where the mark was 75% and chance gives 50%. No other reagent or sort of surface was tested. Si(CH₃)₄, which doesn't react, lay above SiCl₄ on 5 of the 5 fluorides that have both values, where the mark was 5 of 6. No single step's measured barrier was found.", "A search with twice the effort and another seed led DFT to a highest saddle or a product over 0.1 eV lower in 8 of 28 repeated cases (by up to 1.19 eV), and to another sort of outcome in 3. On bare oxides alone, it found a lower one in 4 of 7. A finer k-mesh changed 14 cases' energies by 0.003 eV on average (0.4% of their mean size), and by at most 0.01.", "Molecules and crystals passed our check of the changes between like cases, against measured or tabulated enthalpies, which include the vibrations that these energies lack. r²SCAN+rVV10's mean errors, with their shares of the enthalpies' mean size, were 0.17 eV (5%) for 19 sublimations of halides, 0.10 eV (9%) for 13 gaseous dimers and adducts, 0.31 eV (33%) for 9 gas reactions that each exchange two to four F for Cl (half of it from InF₃ alone) and 0.33 eV (35%) for 4 reactions that form gaseous acetylacetonates. In the first two groups its values mostly lie above the enthalpies. On r²SCAN+rVV10's structures the four shares were 4, 8, 50 and 52% in HSE06-D3(BJ); 11, 10, 39 and 46% in rev-vdW-DF2; 43, 42, 41 and 53% in RPBE; 4, 5, 35 and 24% in ωB97M-V.", "Energies are electronic ones, extrapolated to no smearing, with no zero-point, thermal or entropy terms and no spin–orbit coupling. They hold for this slab and coverage, and the slab's size wasn't varied for this case."], "reacting_bonds": {"site_and_mechanism": "In goes to a terminal F of the same Si atom", "bonds_to_form": ["C101–Si75", "In96–F90"], "bonds_to_break": ["In96–C101"], "bonds_free_to_break_or_stay": ["F90–Si75"]}, "outcome": "One saddle was found on the path.", "values": [{"quantity": "barrier", "definition": "The energy of the saddle less that of the adsorbed complex. The path itself starts 0.32 eV above the latter, and no barrier between those two was calculated.", "eV": {"r²SCAN+rVV10": 1.29, "CCSD(T) on a cluster": 1.48, "HSE06-D3(BJ)": 1.43, "rev-vdW-DF2": 1.26, "RPBE": 1.18, "ωB97M-V": 1.37}, "agreement": "The slab's 4 methods with dispersion span 0.17 eV, or 13% of r²SCAN+rVV10's value.", "zero_point_term_to_add_eV": {"r²SCAN+rVV10": 0.02}}, {"quantity": "saddle's energy from the gas", "definition": "The energy of the saddle less that of the reactants apart. It's negative where the saddle lies below the gas's level.", "eV": {"r²SCAN+rVV10": 0.58, "CCSD(T) on a cluster": 0.78, "HSE06-D3(BJ)": 0.69, "rev-vdW-DF2": 0.7, "RPBE": 1.5, "ωB97M-V": 0.66}, "agreement": "The slab's 4 methods with dispersion agree on the sign, and span 0.12 eV, or 21% of r²SCAN+rVV10's value. RPBE, without dispersion, has the same sign as r²SCAN+rVV10.", "zero_point_term_to_add_eV": {"r²SCAN+rVV10": 0.06}}, {"quantity": "reverse barrier", "definition": "The energy of the saddle less that of the path's end.", "eV": {"r²SCAN+rVV10": 1.27, "CCSD(T) on a cluster": 1.27, "HSE06-D3(BJ)": 1.27, "rev-vdW-DF2": 1.27, "RPBE": 1.18, "ωB97M-V": 1.3}, "agreement": "The slab's 4 methods with dispersion span 0.03 eV, or 2% of r²SCAN+rVV10's value.", "zero_point_term_to_add_eV": {"r²SCAN+rVV10": -0.02}}, {"quantity": "largest rise", "definition": "Each method's own largest rise from one state to a later one, between the reactants and the products, among the states that it calculated. In r²SCAN+rVV10 it's from the adsorbed complex to the saddle.", "eV": {"r²SCAN+rVV10": 1.29, "CCSD(T) on a cluster": 1.48, "HSE06-D3(BJ)": 1.43, "rev-vdW-DF2": 1.26, "RPBE": 1.5, "ωB97M-V": 1.37}, "agreement": "The slab's 4 methods with dispersion span 0.17 eV, or 13% of r²SCAN+rVV10's value.", "zero_point_term_to_add_eV": {"r²SCAN+rVV10": 0.02}}, {"quantity": "adsorption energy", "definition": "The energy of the adsorbed complex less that of the reactants apart. It's negative where the gas binds, before it reacts. Only places near the reacting sites were searched.", "eV": {"r²SCAN+rVV10": -0.71, "CCSD(T) on a cluster": -0.7, "HSE06-D3(BJ)": -0.74, "rev-vdW-DF2": -0.56, "RPBE": 0.31, "ωB97M-V": -0.71}, "agreement": "The slab's 4 methods with dispersion agree on the sign, and span 0.18 eV, or 25% of r²SCAN+rVV10's value. RPBE, without dispersion, has the opposite sign to r²SCAN+rVV10.", "zero_point_term_to_add_eV": {"r²SCAN+rVV10": 0.03}}, {"quantity": "reaction energy", "definition": "The energy of the products apart less that of the reactants apart. It's negative where the step releases energy. The surface after was relaxed from this path's end, and may not be in its lowest form.", "eV": {"r²SCAN+rVV10": 0.09, "CCSD(T) on a cluster": 0.22, "HSE06-D3(BJ)": 0.11, "rev-vdW-DF2": 0.0, "RPBE": 0.01, "ωB97M-V": 0.14}, "agreement": "The slab's 4 methods with dispersion span 0.14 eV.", "zero_point_term_to_add_eV": {"r²SCAN+rVV10": 0.03}}, {"quantity": "reaction energy before anything leaves", "definition": "The energy of the path's end less that of the reactants apart.", "eV": {"r²SCAN+rVV10": -0.69, "CCSD(T) on a cluster": -0.48, "HSE06-D3(BJ)": -0.58, "rev-vdW-DF2": -0.57, "RPBE": 0.32, "ωB97M-V": -0.64}, "agreement": "The slab's 4 methods with dispersion agree on the sign, and span 0.12 eV, or 17% of r²SCAN+rVV10's value. RPBE, without dispersion, has the opposite sign to r²SCAN+rVV10.", "zero_point_term_to_add_eV": {"r²SCAN+rVV10": 0.08}}, {"quantity": "desorption energy of what leaves", "definition": "The energy of the products apart less that of the path's end. It includes the surface's relaxation afterwards, and no barrier to it was searched for.", "eV": {"r²SCAN+rVV10": 0.79, "CCSD(T) on a cluster": 0.71, "HSE06-D3(BJ)": 0.68, "rev-vdW-DF2": 0.57, "RPBE": -0.3, "ωB97M-V": 0.77}, "agreement": "The slab's 4 methods with dispersion agree on the sign, and span 0.22 eV, or 28% of r²SCAN+rVV10's value. RPBE, without dispersion, has the opposite sign to r²SCAN+rVV10.", "zero_point_term_to_add_eV": {"r²SCAN+rVV10": -0.05}}], "rate_constants": {"about": "log₁₀ of rates in s⁻¹ over one saddle at one site, by harmonic transition-state theory. Each takes its method's energies, and r²SCAN+rVV10's quantum vibrations of the atoms that the zero-point terms cover, with those under 50 cm⁻¹ raised to that. The spread is that of the methods with dispersion. It isn't the whole error, since tunnelling, other paths, anharmonic motion and the other atoms' entropy are left out. None is given where a barrier is too low for the theory, or from a molecule that the method binds by under 3kT. They haven't been checked against measurements, and aren't rates of growth or etching.", "tables": [{"of": "From the gas over the saddle. It's for a free site and an ideal gas at 1 Torr, and holds while adsorbed molecules mostly desorb again. None is given where they would mostly fill the site.", "rates": [{"celsius": 150, "log10_per_second": {"r²SCAN+rVV10": -8.4, "CCSD(T) on a cluster": -10.8, "HSE06-D3(BJ)": -9.7, "rev-vdW-DF2": -9.8, "RPBE": -19.3, "ωB97M-V": -9.3}, "spread_in_decades": 2.4}, {"celsius": 250, "log10_per_second": {"r²SCAN+rVV10": -6.8, "CCSD(T) on a cluster": -8.8, "HSE06-D3(BJ)": -7.9, "rev-vdW-DF2": -8.0, "RPBE": -15.7, "ωB97M-V": -7.6}, "spread_in_decades": 2.0}, {"celsius": 350, "log10_per_second": {"r²SCAN+rVV10": -5.8, "CCSD(T) on a cluster": -7.4, "HSE06-D3(BJ)": -6.7, "rev-vdW-DF2": -6.8, "RPBE": -13.2, "ωB97M-V": -6.4}, "spread_in_decades": 1.6}]}, {"of": "From the adsorbed complex over the saddle. The molecule can desorb instead, so this doesn't rank gases by how readily they react.", "rates": [{"celsius": 150, "log10_per_second": {"r²SCAN+rVV10": -4.2, "CCSD(T) on a cluster": -6.5, "HSE06-D3(BJ)": -5.9, "rev-vdW-DF2": -3.9, "RPBE": null, "ωB97M-V": -5.2}, "spread_in_decades": 2.6}, {"celsius": 250, "log10_per_second": {"r²SCAN+rVV10": -1.3, "CCSD(T) on a cluster": -3.2, "HSE06-D3(BJ)": -2.7, "rev-vdW-DF2": -1.0, "RPBE": null, "ωB97M-V": -2.1}, "spread_in_decades": 2.2}, {"celsius": 350, "log10_per_second": {"r²SCAN+rVV10": 0.7, "CCSD(T) on a cluster": -0.9, "HSE06-D3(BJ)": -0.5, "rev-vdW-DF2": 0.9, "RPBE": null, "ωB97M-V": 0.0}, "spread_in_decades": 1.8}]}, {"of": "Backwards from the path's end over the saddle. The molecule can desorb instead, so this doesn't rank gases by how readily they react.", "rates": [{"celsius": 150, "log10_per_second": {"r²SCAN+rVV10": -2.7, "CCSD(T) on a cluster": -2.7, "HSE06-D3(BJ)": -2.7, "rev-vdW-DF2": -2.7, "RPBE": null, "ωB97M-V": -3.0}, "spread_in_decades": 0.3}, {"celsius": 250, "log10_per_second": {"r²SCAN+rVV10": 0.1, "CCSD(T) on a cluster": 0.2, "HSE06-D3(BJ)": 0.2, "rev-vdW-DF2": 0.1, "RPBE": null, "ωB97M-V": -0.1}, "spread_in_decades": 0.3}, {"celsius": 350, "log10_per_second": {"r²SCAN+rVV10": 2.1, "CCSD(T) on a cluster": 2.1, "HSE06-D3(BJ)": 2.1, "rev-vdW-DF2": 2.1, "RPBE": null, "ωB97M-V": 1.9}, "spread_in_decades": 0.2}]}]}, "states": {"about": "All of these are r²SCAN+rVV10's, unless a key names another method. An atom's number is its place in the cell, and a bonded neighbour is any atom within about 1.3 times the sum of the covalent radii, which at a saddle can be a mere contact. Energies count from the surface before the step, with any arriving gas far away. An imaginary wavenumber is from DFT's curvature along a direction that the optimiser's model gave, so its size is a lower limit. Stiff vibrations are the harmonic ones above 1300 cm⁻¹, of the atoms around the reacting bonds alone. A slab's gap and edges are those of the whole thin slab at its k-points, surface states and underside included, so they aren't the material's own. Where a molecule has no bound empty level, its LUMO is a state of its box. The dipole is the whole cell's, and is positive where its positive end is on top.", "in_order": [{"state": "the surface before the step", "is": "a minimum", "lengths_Å": {"F90–Si75": 1.56}, "bonded_neighbours_Å": {"Si75": "F90 1.56, O89 1.61, O80 1.61, O73 1.61", "F90": "Si75 1.56"}, "bader_charges_e": {"Si75": 3.37, "F90": -0.85}, "gap_eV": {"r²SCAN+rVV10": 6.57, "HSE06-D3(BJ)": 7.71}, "band_edges_from_the_vacuum_eV": {"r²SCAN+rVV10": {"highest_filled": -9.01, "lowest_empty": -2.44}, "HSE06-D3(BJ)": {"highest_filled": -9.99, "lowest_empty": -2.28}}, "dipole_e_Å": -1.03}, {"state": "the arriving gas", "is": "a molecule of InC₃H₉", "lengths_Å": {"In96–C101": 2.17}, "bonded_neighbours_Å": {"In96": "C97 2.17, C101 2.17, C105 2.17", "C101": "H104 1.09, H103 1.09, H102 1.09, In96 2.17"}, "bader_charges_e": {"In96": 1.23, "C101": -0.38}, "homo_lumo_gap_eV": {"r²SCAN+rVV10": 4.75, "HSE06-D3(BJ)": 5.39}}, {"state": "the adsorbed complex", "is": "a minimum off the path, the lowest that was found with the gas whole, which may lie at another site", "energy_eV": -0.71, "lengths_Å": {"In96–C101": 2.16, "In96–F94": 2.91, "In96–F90": 3.0}, "bonded_neighbours_Å": {"F90": "Si75 1.58", "F94": "Si74 1.58", "In96": "C101 2.16, C97 2.18, C105 2.19", "C101": "H104 1.09, H102 1.09, H103 1.09, In96 2.16"}, "bader_charges_e": {"F90": -0.87, "F94": -0.86, "In96": 1.27, "C101": -0.37, "sum over the atoms from the gas": 0.03}, "gap_eV": {"r²SCAN+rVV10": 3.76, "HSE06-D3(BJ)": 4.46}, "dipole_e_Å": -1.0}, {"state": "the path's start", "is": "a minimum", "energy_eV": -0.38, "lengths_Å": {"C101–Si75": 3.72, "In96–F90": 3.45, "In96–C101": 2.18, "F90–Si75": 1.56}}, {"state": "the saddle", "is": "a saddle", "energy_eV": 0.58, "lengths_Å": {"C101–Si75": 2.29, "In96–F90": 3.24, "In96–C101": 2.35, "F90–Si75": 1.6}, "angles_deg": {"In96–C101–Si75": 82, "F90–Si75–C101": 81, "C101–In96–F90": 52, "Si75–F90–In96": 69}, "imaginary_wavenumber_per_cm": 159, "bonded_neighbours_Å": {"Si75": "F90 1.60, O89 1.64, O80 1.69, O73 1.70, C101 2.29", "F90": "Si75 1.60", "In96": "C97 2.14, C105 2.14, C101 2.35, O80 2.38", "C101": "H103 1.09, H104 1.09, H102 1.11, Si75 2.29, In96 2.35"}, "bader_charges_e": {"Si75": 3.31, "F90": -0.88, "In96": 1.34, "C101": -0.59}, "gap_eV": {"r²SCAN+rVV10": 5.01, "HSE06-D3(BJ)": 5.78}, "dipole_e_Å": -0.37, "other_bonds_since_the_reactants": "O80–In96 formed"}, {"state": "the path's end", "is": "a minimum", "energy_eV": -0.69, "lengths_Å": {"C101–Si75": 1.85, "In96–F90": 2.16, "In96–C101": 4.39, "F90–Si75": 1.9}, "bonded_neighbours_Å": {"Si75": "O73 1.65, O89 1.72, O80 1.72, C101 1.85, F90 1.90", "F90": "Si75 1.90, In96 2.16", "In96": "C105 2.12, C97 2.13, F90 2.16, O80 2.35", "C101": "H104 1.09, H102 1.09, H103 1.09, Si75 1.85"}, "bader_charges_e": {"Si75": 3.26, "F90": -0.84, "In96": 1.43, "C101": -0.74}, "gap_eV": {"r²SCAN+rVV10": 5.52, "HSE06-D3(BJ)": 6.24}, "dipole_e_Å": -0.23, "other_bonds_since_the_reactants": "O80–In96 formed"}, {"state": "the surface after the step", "is": "a minimum", "lengths_Å": {"C101–Si75": 1.83}, "stiff_vibrations_per_cm": [1449, 1450, 3043, 3121, 3124], "bonded_neighbours_Å": {"Si75": "O89 1.63, O80 1.63, O73 1.64, C101 1.83", "C101": "H103 1.09, H102 1.09, H104 1.09, Si75 1.83"}, "bader_charges_e": {"Si75": 3.26, "C101": -0.8}, "gap_eV": {"r²SCAN+rVV10": 6.57, "HSE06-D3(BJ)": 7.7}, "band_edges_from_the_vacuum_eV": {"r²SCAN+rVV10": {"highest_filled": -8.58, "lowest_empty": -2.01}, "HSE06-D3(BJ)": {"highest_filled": -9.54, "lowest_empty": -1.85}}, "dipole_e_Å": -0.69}, {"state": "the leaving gas", "is": "a molecule of InC₂H₆F", "lengths_Å": {"In96–F90": 1.99}, "bonded_neighbours_Å": {"F90": "In96 1.99", "In96": "F90 1.99, C105 2.13, C97 2.13"}, "bader_charges_e": {"F90": -0.77, "In96": 1.41}, "homo_lumo_gap_eV": {"r²SCAN+rVV10": 5.31, "HSE06-D3(BJ)": 6.0}}]}, "structures": {"about": "Positions in Å of the reacting groups and the atoms that hold them, with the vacuum along +z. The minima and saddles are r²SCAN+rVV10's. The slab is periodic in its plane, so two bonded atoms may be printed a cell apart.", "the path's start": "O73 2.68 8.69 15.08; Si75 1.74 7.45 15.51; O80 0.27 7.97 15.96; O89 1.57 6.40 14.31; F90 2.40 6.73 16.73; In96 -0.75 6.17 18.02; C97 0.32 7.34 19.50; H98 1.38 7.09 19.50; H99 0.20 8.40 19.29; H100 -0.08 7.15 20.49; C101 0.16 4.45 17.05; H102 -0.52 3.60 17.08; H103 0.36 4.66 15.99; H104 1.10 4.18 17.53; C105 -2.85 6.62 17.65; H106 -3.25 6.07 16.80; H107 -3.42 6.31 18.54; H108 -3.03 7.68 17.50", "the saddle": "O73 2.53 8.60 14.94; Si75 1.73 7.29 15.67; O80 0.31 8.12 16.06; O89 1.52 6.39 14.33; F90 2.84 7.18 16.83; In96 -0.15 6.88 18.04; C97 1.15 7.88 19.40; H98 2.02 7.25 19.59; H99 1.49 8.81 18.95; H100 0.65 8.10 20.34; C101 1.01 5.37 16.67; H102 1.07 4.90 17.68; H103 0.21 4.86 16.13; H104 1.95 5.01 16.26; C105 -2.19 6.29 17.77; H106 -2.25 5.49 17.04; H107 -2.60 5.94 18.72; H108 -2.79 7.13 17.43", "the path's end": "O73 2.74 8.49 14.98; Si75 1.83 7.34 15.72; O80 0.30 8.03 16.05; O89 1.23 6.55 14.32; F90 2.25 8.21 17.36; In96 0.64 9.58 17.79; C97 1.25 11.27 16.65; H98 2.18 11.67 17.06; H99 1.44 10.92 15.63; H100 0.49 12.05 16.64; C101 2.54 5.83 16.53; H102 3.50 6.06 17.00; H103 1.87 5.50 17.33; H104 2.66 5.00 15.83; C105 -0.34 8.58 19.38; H106 0.08 7.58 19.45; H107 -0.20 9.10 20.33; H108 -1.40 8.52 19.16"}, "notes_on_the_results": {"doubts": ["This is one patch of 1.5 nm² of one glass, whose sites differ from each other and from other patches'. It has strained small rings, and hollows about 5 Å deep. Its highest filled level lies at its back."]}, "run_times": ["search for a molecule's low forms with the learned potential OrbMol-v2, 2 runs (10 to 13 atoms): 16 to 18 s each on 8 vCPUs (AMD EPYC).", "search for the step's paths with the learned potential PET-MAD and D3(BJ) (108 atoms): 3,811 s on 16 vCPUs (AMD EPYC).", "r²SCAN+rVV10 relaxation, with the learned potential PET-MAD choosing the steps, 7 runs (95 to 108 atoms): 51 to 183 s each on 16 vCPUs (AMD EPYC, Intel Xeon).", "r²SCAN+rVV10 single point, with a search for lower electronic states, 10 runs (95 to 108 atoms): 44 to 112 s each on 16 vCPUs (AMD EPYC, Intel Xeon, Intel Xeon 6975P-C).", "r²SCAN+rVV10 relaxation of a molecule in the DFT code, with the learned potential PET-MAD choosing the steps, 3 runs (10 to 13 atoms): 26 to 37 s each on 8 vCPUs (AMD EPYC).", "r²SCAN+rVV10 single point of a molecule in the DFT code, with a search for lower electronic states, 5 runs (10 to 13 atoms): 28 to 58 s each on 8 vCPUs (AMD EPYC, Intel Xeon).", "r²SCAN+rVV10 search for saddles and their ends in the DFT code, with the learned potential PET-MAD choosing the steps, 2 runs (108 atoms): 265 to 965 s each on 16 vCPUs (AMD EPYC).", "rev-vdW-DF2 single point of a molecule in the DFT code, with a search for lower electronic states, 4 runs (10 to 13 atoms): 19 to 43 s each on 8 vCPUs (AMD EPYC).", "RPBE single point of a molecule in the DFT code, with a search for lower electronic states, 4 runs (10 to 13 atoms): 10 to 28 s each on 8 vCPUs (AMD EPYC).", "HSE06-D3(BJ) single point of a molecule in the DFT code, with a search for lower electronic states, 3 runs (10 to 13 atoms): 25 to 63 s each on 8 vCPUs (AMD EPYC).", "ωB97M-V single point of a molecule in the DFT code, with a search for lower electronic states, 2 runs (10 to 13 atoms): 60 to 87 s each on 8 vCPUs (AMD EPYC).", "rev-vdW-DF2 single point, with a search for lower electronic states, 3 runs (95 to 98 atoms): 32 to 59 s each on 16 vCPUs (AMD EPYC).", "RPBE single point, with a search for lower electronic states, 3 runs (95 to 98 atoms): 28 to 36 s each on 16 vCPUs (AMD EPYC).", "HSE06-D3(BJ) single point, with a search for lower electronic states, 3 runs (95 to 98 atoms): 12 to 13 s each on one H200.", "ωB97M-V single point, with a search for lower electronic states, 3 runs (95 to 98 atoms): 22 to 24 s each on one H200.", "rev-vdW-DF2 single points on 4 structures in the DFT code, with a search for lower electronic states (108 atoms): 250 s on 16 vCPUs (AMD EPYC).", "RPBE single points on 4 structures in the DFT code, with a search for lower electronic states (108 atoms): 81 s on 16 vCPUs (AMD EPYC).", "HSE06-D3(BJ) single points on 4 structures in the DFT code, with a search for lower electronic states (108 atoms): 62 s on one H100.", "ωB97M-V single points on 4 structures in the DFT code, with a search for lower electronic states (108 atoms): 106 s on one H100.", "r²SCAN+rVV10 force constants by finite differences in the DFT code, 5 runs (95 to 108 atoms): 213 to 1,856 s each on 16 vCPUs (AMD EPYC, Intel Xeon).", "r²SCAN+rVV10 force constants by finite differences in the DFT code, 2 runs (10 to 13 atoms): 319 to 560 s each on 8 vCPUs (AMD EPYC).", "search for bound states with the learned potential PET-MAD and D3(BJ) (108 atoms): 347 s on 16 vCPUs (AMD EPYC).", "search for low forms with the learned potential PET-MAD and D3(BJ) (98 atoms): 1,022 s on 16 vCPUs (AMD EPYC).", "r²SCAN+rVV10 relaxation of a molecule in the DFT code, with the learned potential OrbMol-v2 choosing the steps, 2 runs (10 to 13 atoms): 21 to 29 s each on 16 vCPUs (AMD EPYC).", "HSE06-D3(BJ) single point of a molecule in the DFT code, with a search for lower electronic states (13 atoms): 15 s on one H200.", "ωB97M-V single point of a molecule in the DFT code, with a search for lower electronic states, 2 runs (10 to 13 atoms): 16 to 29 s each on one H200.", "a run of the DFT code that needed more memory (10 atoms): 86 s on 8 vCPUs (AMD EPYC).", "single points of a molecule or a capped cluster in HSE06-D3(BJ), ωB97M-V, r²SCAN+rVV10, in a triple-zeta basis, in the DFT code, 7 runs (10 to 24 atoms): 9 to 32 s each on 8 vCPUs (AMD EPYC, AMD EPYC 9755, Intel Xeon).", "CCSD(T) of a molecule or a capped cluster in a triple-zeta basis, with MP2 in a quadruple-zeta one, in the DFT code, 2 runs (11 to 14 atoms): 22 to 23 s each on 16 vCPUs (AMD EPYC).", "CCSD(T) of a molecule or a capped cluster in a triple-zeta basis, with MP2 in a quadruple-zeta one, in the DFT code, 2 runs (10 to 13 atoms): 33 to 64 s each on 8 vCPUs (AMD EPYC).", "CCSD(T) of a molecule or a capped cluster in a triple-zeta basis, with MP2 in a quadruple-zeta one, in the DFT code, 3 runs (24 atoms): 96 to 138 s each on 32 vCPUs (AMD EPYC)."]}